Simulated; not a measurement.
{"material": "amorphous SiO₂/largely crystalline HfO₂ with an oxide layer of 75% Ti and 25% Tc", "family": "dipole layers between amorphous silica and largely crystalline hafnia", "design": {"dopant": "Tc", "codopant": "Ti", "share": 75}, "added_cations_1e14_per_cm2": {"Tc": 1.81, "Ti": 5.44}, "method": "Learned potentials made this structure. NEP89 quenched the two films, and PET-MAD relaxed them, and then, with every mass set to 25 u, melted the middle of the stack at 5000 K, held it at 3200 K for 4.5 ps, cooled it to 1400 K in 9 ps and then to 100 K, and relaxed it. r²SCAN at 500 eV (PAW, Γ point, dipole correction) then relaxed it for up to 12 steps, towards 0.12 eV/Å. Atoms tagged 0 stayed where the potentials put them, and those tagged 2 moved as one body. The undoped stacks' and crystalline oxides' values were calculated beforehand in the DFT code, with the same PAW files. A threshold shift is the vacuum step of a blank, which is the same stack with a layer of HfO₂, less this stack's. In trials with Tc alone, no chain of bonds joined the silica to the hafnia in 8 of 11 cells. The shift of such a cell is that of two separate faces with the oxide between them, and not of a bonded gate stack.", "check_against_measurements": "This method missed its check: for six elements, differences between mean shifts were 0.32 V off, where 0.25 was allowed and predicting no change gives 0.44. That supports a large change's direction, and not its size. The other quantities are unchecked. No measured shift was compared for Tc. Measured with Ti alone, in other stacks: about +0.25 V for 1 nm of its oxide (Maeng et al., Applied Physics Letters 96, 082905, 2010).", "limits": "There is no silicon channel, gate metal or fixed charge, and the layer was put at the interface by hand. The potentials have no explicit long-range electrostatics. PET-MAD's energies favour large dipoles more than r²SCAN's do, so it probably exaggerates differences between layers. The slab's free faces can set its gap. The melt's height is fixed by an assumed volume for each oxide, which the added thickness mostly repeats.", "note": "This is one small glass. Its step scatters from glass to glass by 0.6 to 1.2 V, depending on the layer, so only the mean of many is a prediction. A state's shares are as the DFT code divides it among the atoms, and another division would give other shares.", "zero_of_the_shifts": "The blank only adds HfO₂ to HfO₂, which should shift nothing, yet its vacuum step lies 0.26 ± 0.05 V from that of the stack with no layer, for an unknown cause. So the zero of these shifts is unsure by about that much, and those from the blank were mostly more negative than the measured ones.", "threshold_shift_of_all_cells_V": {"mean": -0.349, "standard_error": 0.079, "cells": 114, "mean_from_the_stack_with_no_layer": -0.101}, "r2SCAN": {"vacuum_step_hafnia_less_silica_eV": -2.236, "slab_gap_eV": 0.517, "highest_filled_state_shares": {"Si": 0.01, "O": 0.93, "Hf": 0.04, "Ti": 0.01, "Tc": 0.0}, "lowest_empty_state_shares": {"Si": 0.0, "O": 0.47, "Hf": 0.03, "Ti": 0.0, "Tc": 0.49}, "threshold_shift_V": 0.763, "largest_force_left_eV_per_angstrom": 0.1, "dopants": {"Tc": {"effective_coordination_number": 4.33, "oxygen_bond_angstrom": 1.773, "share_of_its_oxygens_on_Si": 0.0, "share_of_its_oxygens_on_Hf": 0.67}, "Ti": {"effective_coordination_number": 3.94, "oxygen_bond_angstrom": 1.855, "share_of_its_oxygens_on_Si": 0.42, "share_of_its_oxygens_on_Hf": 0.46}}, "Si_O_Si_bridges": 41, "oxygens_on_one_Si": 14, "O_O_bonds": 0}, "structure_from_the_learned_potentials": {"cell_angstrom": [10.5, 10.5, 30.0], "elements": "Si Si O O O O O Si O O Si O O O Si O O O Si O O Si Si O O O O Si O O O O Si O Si O Si O Si O O O O O Si O Si Si Si O O Si Si O O O O O O Si O O O O O Si O Si Si O Si O O O O Hf O Hf Hf Hf O O O O O O Hf Hf Hf O O O Hf Hf Hf O O O O O Hf O O O O Hf Hf O O Hf O Hf O O O Hf Hf O O O Hf Hf O O Hf O Hf Hf O Hf O Hf O O O O O O O O O O O O Ti O O O O O O O O O Tc O O O O Ti O O O Tc O Ti Ti O Ti O Ti", "tags": "000111010100000011001001000110110001111011011111100000000101101100010110222122122112112112122112112122221111222212121212121111222122111111112222111111111111111111111111111", "positions_angstrom": [[7.484, 8.54, 6.382], [7.099, 0.85, 6.371], [1.597, 6.34, 6.04], [5.844, 9.816, 12.365], [5.724, 4.316, 12.336], [6.192, 1.819, 11.988], [4.735, 9.194, 9.049], [9.659, 0.451, 11.13], [6.748, 2.186, 5.504], [9.837, 2.093, 11.373], [2.865, 2.581, 6.507], [6.34, 3.605, 7.615], [8.898, 7.745, 6.429], [1.711, 3.65, 6.07], [1.023, 4.974, 6.682], [5.766, 0.5, 7.271], [3.883, 5.736, 11.085], [7.006, 2.894, 14.19], [5.43, 6.338, 6.146], [4.28, 2.982, 5.867], [4.311, 2.719, 13.797], [6.027, 9.98, 8.521], [9.657, 0.68, 8.201], [9.94, 4.557, 10.004], [5.428, 6.012, 7.761], [2.886, 7.628, 7.997], [1.308, 4.886, 8.284], [5.019, 4.591, 10.925], [1.337, 6.177, 10.689], [9.919, 5.189, 6.49], [6.556, 0.221, 9.875], [7.543, 2.197, 16.742], [6.574, 5.019, 8.398], [10.076, 2.051, 8.995], [5.82, 3.424, 6.074], [1.593, 3.139, 10.263], [6.7, 0.373, 11.506], [2.062, 7.656, 15.671], [2.431, 5.767, 11.848], [6.456, 7.503, 5.716], [3.003, 1.041, 10.487], [2.167, 4.356, 12.651], [7.07, 8.876, 7.93], [2.448, 6.924, 12.988], [5.775, 2.902, 13.141], [6.278, 4.959, 9.957], [7.366, 3.4, 15.675], [4.79, 9.577, 13.569], [5.658, 5.127, 17.397], [3.097, 2.569, 8.107], [2.08, 8.963, 5.911], [1.762, 10.338, 6.741], [2.645, 7.499, 6.392], [8.332, 1.097, 7.391], [2.472, 10.2, 8.185], [7.482, 9.965, 5.571], [10.321, 6.966, 8.44], [2.563, 8.799, 10.406], [4.007, 6.961, 5.703], [0.476, 5.718, 9.414], [4.672, 10.479, 18.718], [2.395, 1.121, 5.986], [9.529, 10.305, 9.578], [4.268, 3.31, 10.275], [0.201, 0.15, 7.071], [9.241, 6.435, 7.319], [7.943, 5.784, 8.011], [10.479, 3.018, 10.197], [3.154, 8.936, 8.919], [0.513, 10.327, 11.775], [2.988, 2.5, 9.745], [5.884, 4.93, 5.418], [5.579, 4.217, 22.565], [5.581, 7.717, 22.559], [8.106, 0.724, 22.76], [2.783, 6.064, 19.086], [8.104, 7.722, 22.756], [4.322, 0.717, 24.143], [0.161, 0.646, 20.414], [9.572, 4.22, 24.155], [2.852, 7.714, 22.75], [10.258, 6.628, 16.575], [1.409, 4.433, 15.464], [0.332, 0.73, 22.561], [2.026, 1.968, 14.967], [4.91, 8.103, 16.321], [4.324, 4.215, 24.148], [8.703, 2.11, 18.324], [2.825, 9.475, 19.177], [5.612, 2.469, 24.522], [9.007, 7.64, 18.923], [0.328, 4.217, 22.572], [9.572, 7.72, 24.143], [5.679, 0.717, 20.388], [7.91, 5.912, 19.276], [3.173, 2.463, 24.577], [9.508, 9.437, 20.717], [4.147, 5.595, 17.599], [0.364, 9.472, 24.506], [6.779, 9.47, 20.909], [1.741, 9.468, 23.038], [0.33, 7.716, 22.561], [2.856, 0.72, 22.752], [3.174, 9.465, 24.564], [4.246, 9.296, 20.882], [0.081, 4.253, 20.32], [5.26, 4.09, 20.565], [1.479, 2.603, 20.849], [8.423, 5.975, 24.576], [9.576, 0.721, 24.146], [5.583, 0.727, 22.563], [1.736, 2.467, 23.051], [6.577, 2.565, 20.983], [5.612, 9.468, 24.51], [4.202, 2.101, 20.398], [6.988, 5.97, 23.048], [1.652, 1.199, 16.669], [8.104, 4.22, 22.768], [2.912, 2.426, 17.593], [3.174, 5.97, 24.574], [0.102, 7.683, 20.397], [6.991, 9.472, 23.047], [10.492, 2.398, 17.203], [6.492, 7.696, 19.337], [8.051, 9.479, 19.176], [7.239, 0.896, 19.174], [4.321, 7.715, 24.138], [1.736, 5.964, 23.05], [8.425, 9.471, 24.574], [10.476, 4.449, 16.718], [0.363, 5.972, 24.522], [6.988, 2.471, 23.053], [9.583, 0.271, 18.612], [6.877, 9.402, 17.38], [1.55, 9.451, 20.887], [1.702, 0.76, 19.061], [0.254, 9.609, 16.237], [6.742, 5.794, 20.948], [5.062, 10.351, 15.003], [9.579, 2.395, 20.25], [8.424, 2.47, 24.582], [5.612, 5.969, 24.515], [0.364, 2.467, 24.525], [2.853, 4.216, 22.765], [2.758, 2.511, 19.382], [8.741, 4.26, 15.742], [4.259, 6.197, 20.74], [6.898, 6.268, 17.347], [9.456, 5.908, 20.666], [1.09, 4.766, 18.587], [8.266, 0.085, 11.848], [3.392, 4.224, 19.727], [4.859, 7.968, 13.813], [9.009, 4.286, 18.65], [0.328, 7.991, 15.618], [8.295, 8.056, 15.427], [3.298, 9.991, 13.025], [6.004, 4.211, 16.135], [4.001, 7.797, 19.044], [6.899, 7.894, 16.326], [0.02, 7.93, 13.99], [1.498, 7.802, 18.885], [3.807, 5.263, 14.659], [5.234, 7.767, 20.545], [2.917, 10.01, 17.04], [3.488, 6.955, 14.496], [4.82, 9.816, 16.772], [1.501, 5.996, 20.877], [2.316, 10.208, 11.524], [6.206, 4.439, 18.81], [2.728, 3.658, 14.277]]}, "structure_after_r2SCAN": {"cell_angstrom": [10.5, 10.5, 30.0], "elements": "Si Si O O O O O Si O O Si O O O Si O O O Si O O Si Si O O O O Si O O O O Si O Si O Si O Si O O O O O Si O Si Si Si O O Si Si O O O O O O Si O O O O O Si O Si Si O Si O O O O Hf O Hf Hf Hf O O O O O O Hf Hf Hf O O O Hf Hf Hf O O O O O Hf O O O O Hf Hf O O Hf O Hf O O O Hf Hf O O O Hf Hf O O Hf O Hf Hf O Hf O Hf O O O O O O O O O O O O Ti O O O O O O O O O Tc O O O O Ti O O O Tc O Ti Ti O Ti O Ti", "tags": "000111010100000011001001000110110001111011011111100000000101101100010110222122122112112112122112112122221111222212121212121111222122111111112222111111111111111111111111111", "positions_angstrom": [[7.484, 8.54, 6.382], [7.099, 0.85, 6.371], [1.597, 6.34, 6.04], [5.965, 9.559, 12.153], [5.63, 4.237, 12.292], [5.939, 1.62, 11.961], [4.735, 9.194, 9.049], [9.691, 0.479, 11.129], [6.748, 2.186, 5.504], [9.866, 2.114, 11.38], [2.865, 2.581, 6.507], [6.34, 3.605, 7.615], [8.898, 7.745, 6.429], [1.711, 3.65, 6.07], [1.023, 4.974, 6.682], [5.766, 0.5, 7.271], [3.917, 5.785, 10.983], [6.808, 2.745, 14.05], [5.43, 6.338, 6.146], [4.28, 2.982, 5.867], [4.106, 2.713, 13.712], [6.027, 9.98, 8.521], [9.657, 0.68, 8.201], [9.966, 4.571, 10.022], [5.428, 6.012, 7.761], [2.886, 7.628, 7.997], [1.308, 4.886, 8.284], [5.002, 4.589, 10.863], [1.351, 6.273, 10.618], [9.919, 5.189, 6.49], [6.609, 0.247, 9.822], [7.129, 2.414, 16.605], [6.574, 5.019, 8.398], [10.076, 2.051, 8.995], [5.82, 3.424, 6.074], [1.599, 3.114, 10.253], [6.712, 0.306, 11.439], [1.723, 7.668, 15.375], [2.47, 5.892, 11.731], [6.456, 7.503, 5.716], [3.015, 1.018, 10.504], [2.117, 4.493, 12.516], [7.07, 8.876, 7.93], [2.568, 7.085, 12.838], [5.566, 2.794, 13.026], [6.299, 4.942, 9.96], [7.063, 3.51, 15.427], [4.972, 9.38, 13.398], [5.374, 5.379, 16.948], [3.097, 2.569, 8.107], [2.08, 8.963, 5.911], [1.762, 10.338, 6.741], [2.645, 7.499, 6.392], [8.332, 1.097, 7.391], [2.472, 10.2, 8.185], [7.482, 9.965, 5.571], [10.321, 6.966, 8.44], [2.55, 8.807, 10.408], [4.007, 6.961, 5.703], [0.471, 5.733, 9.392], [4.391, 10.454, 18.375], [2.395, 1.121, 5.986], [9.553, 10.311, 9.593], [4.25, 3.302, 10.253], [0.201, 0.15, 7.071], [9.241, 6.435, 7.319], [7.943, 5.784, 8.011], [10.488, 3.027, 10.186], [3.154, 8.936, 8.919], [0.549, 10.347, 11.787], [2.981, 2.475, 9.728], [5.884, 4.93, 5.418], [5.328, 4.344, 22.177], [5.33, 7.845, 22.17], [7.856, 0.851, 22.371], [2.391, 6.146, 18.633], [7.853, 7.849, 22.368], [4.071, 0.845, 23.754], [-0.136, 0.738, 20.055], [9.321, 4.347, 23.766], [2.601, 7.842, 22.361], [9.989, 6.659, 16.297], [1.146, 4.46, 15.202], [0.081, 0.858, 22.173], [1.699, 1.999, 14.557], [4.276, 8.268, 16.167], [4.073, 4.343, 23.76], [8.411, 2.222, 18.038], [2.428, 9.665, 18.687], [5.361, 2.597, 24.134], [8.714, 7.77, 18.559], [0.077, 4.345, 22.183], [9.322, 7.848, 23.755], [5.345, 0.853, 20.018], [7.667, 6.024, 18.852], [2.922, 2.591, 24.189], [9.18, 9.561, 20.364], [3.849, 5.794, 17.243], [0.113, 9.6, 24.117], [6.396, 9.513, 20.505], [1.49, 9.596, 22.65], [0.079, 7.844, 22.172], [2.605, 0.848, 22.364], [2.923, 9.593, 24.175], [3.934, 9.555, 20.612], [-0.212, 4.341, 20.004], [5.142, 4.228, 20.144], [1.237, 2.766, 20.476], [8.172, 6.103, 24.188], [9.325, 0.849, 23.758], [5.332, 0.855, 22.175], [1.486, 2.595, 22.663], [6.332, 2.664, 20.581], [5.361, 9.596, 24.122], [3.953, 2.271, 19.789], [6.738, 6.097, 22.66], [1.283, 1.316, 16.277], [7.853, 4.348, 22.38], [2.561, 2.6, 17.168], [2.923, 6.098, 24.186], [-0.198, 7.832, 20.02], [6.74, 9.6, 22.658], [10.125, 2.476, 16.841], [6.134, 7.684, 19.089], [7.748, 9.57, 18.742], [6.934, 0.951, 18.842], [4.07, 7.842, 23.75], [1.485, 6.092, 22.662], [8.174, 9.598, 24.186], [10.161, 4.539, 16.37], [0.112, 6.1, 24.134], [6.737, 2.599, 22.665], [9.279, 0.36, 18.247], [6.519, 9.397, 17.036], [1.244, 9.583, 20.47], [1.394, 0.95, 18.689], [-0.002, 9.701, 15.824], [6.662, 5.682, 20.547], [5.379, 10.186, 14.779], [9.293, 2.501, 19.948], [8.174, 2.598, 24.194], [5.361, 6.096, 24.126], [0.113, 2.595, 24.137], [2.602, 4.344, 22.377], [2.437, 2.829, 18.933], [8.434, 4.364, 15.419], [4.198, 6.437, 20.564], [6.516, 6.581, 16.828], [9.237, 6.044, 20.256], [0.909, 4.698, 18.265], [8.276, 0.163, 11.852], [3.237, 4.493, 19.432], [5.173, 7.816, 13.925], [8.79, 4.393, 18.299], [-0.002, 8.044, 15.284], [8.193, 8.226, 15.226], [3.447, 9.768, 13.0], [5.72, 4.404, 15.727], [3.603, 7.937, 18.795], [6.569, 8.131, 15.638], [-0.25, 7.914, 13.645], [1.152, 7.939, 18.455], [3.546, 5.38, 14.6], [4.823, 8.03, 20.179], [2.584, 10.227, 16.674], [3.397, 7.064, 14.463], [4.565, 9.928, 16.485], [1.286, 6.153, 20.466], [2.355, 10.184, 11.545], [5.968, 4.685, 18.336], [2.52, 3.692, 14.098]]}, "run_times": ["melt and quench of 2 cells with the learned potential PET-MAD, 64 runs (171 atoms): 2,274 to 5,690 s each on 4 vCPUs (AMD EPYC, Intel Xeon).", "r²SCAN relaxation, 128 runs (171 atoms): 137 to 883 s each on 16 vCPUs (AMD EPYC, Intel Xeon).", "HSE06 single point, 3 runs (171 atoms): 1,009 to 1,162 s each on 16 vCPUs (AMD EPYC)."]}